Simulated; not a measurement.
{"formula": "LaAgOTe", "space_group": "P4/nmm", "property": "point defect", "of": {"defect": "O on Te's site"}, "method": {"name": "r²SCAN supercell at one k-point, searched from several starting structures in PBEsol, corrected for its size, and set against HSE06's band edges", "program": "VASP 6.6.1, with our DFT code for the band edges and the permittivity, and pydefect 0.10.1 for the correction"}, "notes": ["Charges from +2 to −4 were calculated, in a supercell of 48 atoms whose images lie 9.5 Å apart. There, at one mean-value k-point, away from Γ, VASP relaxed 29 defect structures with PBEsol, and then, with r²SCAN, the best at each charge that the defect held. A relaxation stops, often at its first step in the second functional, once it is predicted to gain under 4 meV more in the first or 8 meV in the second, and that gain is counted. One that runs out of steps may have up to 50 meV left. The size correction (after Kumagai and Oba) uses a static permittivity of 17 to 21 by axis.", "The remaining notes are on the crystal's structure and ground state.", "r²SCAN puts Cu's and Ag's filled d levels too high, so such a compound's gap is typically 0.6 to 1.1 eV too narrow, and can close.", "With spin–orbit coupling a gap in r²SCAN is usually too narrow, so it needn't be nearer the real one than the gap without."], "caution": "Some of these results are doubtful; see the notes after them.", "structure": {"origin_choice": 2, "cell": {"a": 4.236, "c": 9.983}, "sites": [["Ag", "2a", 0.75, 0.25, 0], ["La", "2c", 0.25, 0.25, 0.3838], ["O", "2b", 0.75, 0.25, 0.5], ["Te", "2c", 0.25, 0.25, 0.802]], "relaxed_in": "r²SCAN", "starting_structure": "a calculated one, made by putting other elements into a structure from the Materials Project or the Crystallography Open Database and relaxing it with the learned potential PET-OMat"}, "values": {"host_band_gap_eV": 2.4, "stable_charges": [0, -2, -3, -4], "transition_levels": [{"charges": "0/-2", "above_valence_band_eV": 0.8, "below_conduction_band_eV": 1.59}, {"charges": "-2/-3", "above_valence_band_eV": 2.2, "below_conduction_band_eV": 0.2}, {"charges": "-3/-4", "above_valence_band_eV": 2.24, "below_conduction_band_eV": 0.15}], "formation_energy_with_fermi_level_at_valence_band_top_eV": {"0": 1.97, "-1": 3.05, "-2": 3.58, "-3": 5.78, "-4": 8.02}, "formation_energy_with_fermi_level_in_mid_gap_eV": 1.18, "growth_for_these_energies": {"favours_the_defect": "most", "chemical_potentials_from_elements_at_0_K_eV": {"O": -2.19, "Te": -0.34}, "in_equilibrium_with": ["elemental Ag", "solid La₂O₃ from the Materials Project", "solid La₆TeO₁₂ (structure by analogy)"]}, "opposite_growth": {"chemical_potentials_from_elements_at_0_K_eV": {"O": -3.71, "Te": -0.2}, "in_equilibrium_with": ["solid LaAgTe₂ from Alexandria"], "adds_to_formation_energy_eV": 1.66}, "unpaired_electrons": {"0": 0, "-2": 0, "-3": 1, "-4": 0}, "capture_of_a_carrier": {"charge_before": 0, "captures": "electron", "zero_phonon_line_eV": 1.32, "relaxation_energy_eV": 0.48, "mean_phonon_energy_meV": null, "huang_rhys_factor": null, "classical_barrier_to_nonradiative_capture_eV": null, "emission_peak_if_radiative_eV": 0.84, "emission_width_at_300_K_eV": 0.38}}, "ground_state": {"method": "r²SCAN", "program": "our DFT code", "energy_above_hull_meV_per_atom": 0, "magnetic_order": "none"}, "notes_on_the_results": {"notes": ["Aligned by the mean electrostatic potential, HSE06's valence-band top lies 0.30 eV below r²SCAN's, and its conduction-band bottom 0.08 eV above r²SCAN's, whose gap is 2.01 eV with the supercell's settings. These values leave out spin–orbit coupling, which narrows the ground state's gap by 0.23 eV. Unless it is said below, a deep level stays put while those edges move, so its depth changes by that edge's shift.", "The level (0/−2) takes more than one electron at once (negative U), and there the charge −1 lies 0.28 eV higher.", "At a charge of 0, it has 1 Ag at 2.25 Å and 2 La at 2.33 Å, where Te had 4 Ag at 2.90 Å and 4 La at 3.52 Å (of which 3 Ag are now 3.68 to 4.33 Å away and 2 La are now 4.18 Å away), and lies 1.4 Å off the site. At a charge of −2, it has 1 Ag at 2.08 Å, 5 La at 2.40 to 3.61 Å and 1 O at 2.45 Å, where Te had 4 Ag at 2.90 Å and 4 La at 3.52 Å (of which 3 Ag are now 3.92 to 4.66 Å away), and lies 1.8 Å off the site, and 2 Ag atoms have moved 2.7 to 3.0 Å towards the defect's site. At a charge of −3, with one unpaired electron and 50% of the atoms' spin on three Ag, one La and one Te, it has 1 Ag at 2.09 Å, 5 La at 2.35 to 3.65 Å and 1 O at 2.41 Å, where Te had 4 Ag at 2.90 Å and 4 La at 3.52 Å (of which 3 Ag are now 3.72 to 4.68 Å away), and lies 1.8 Å off the site, and 2 Ag atoms have moved 2.8 to 3.1 Å towards the defect's site. At a charge of −4, it has 1 Ag at 2.14 Å, 5 La at 2.34 to 3.64 Å and 1 O at 2.42 Å, where Te had 4 Ag at 2.90 Å and 4 La at 3.52 Å (of which 3 Ag are now 3.72 to 4.71 Å away), and lies 1.7 Å off the site, and 2 Ag atoms have moved 2.0 to 2.5 Å towards the defect's site.", "At a charge of 0 the defect can capture an electron from the conduction-band bottom, which frees 1.32 eV. The atoms then rearrange, by 43.3 amu^½ Å in mass-weighted distance, and give 0.48 eV to phonons, so the emission peaks at 0.84 eV. Of that relaxation, 0.17 eV is the correction for the cell's size, mostly for the ions' polarisation beyond it. The motion and its forces are only those within the cell. An atom moves by 1.5 Å or more, so that distance is too long if a like site lies nearer. By the forces that set off that motion, the phonons' mean energy is 19 meV, and so the Huang–Rhys factor is 26. That makes the band 0.22 eV wide at half its height in the cold, and 0.38 eV at 300 K. The two states' parabolas cross 0.36 eV up, which is the classical barrier to capture without light. Any error in HSE06's gap passes into these energies. This capture is at the level (0/−1), 1.08 eV above the valence-band top and 1.32 eV below the conduction-band bottom. That isn't among the levels above, since the state at a charge of −1 misses being stable by 0.28 eV where it comes nearest. In that state, with one unpaired electron and 50% of the atoms' spin on three Ag, one O and one Te, it has 1 Ag at 2.07 Å, 5 La at 2.42 to 3.64 Å and 1 O at 2.47 Å, where Te had 4 Ag at 2.90 Å and 4 La at 3.52 Å (of which 3 Ag are now 3.81 to 4.68 Å away), and lies 1.6 Å off the site, and 2 Ag atoms have moved 2.7 to 2.9 Å towards the defect's site. One pair of parabolas doesn't describe so long a move, so the phonons' energy, the Huang–Rhys factor and the barrier can't be trusted. In our tests in GaN, this method's emission peaks were 0.15 to 0.9 eV too low.", "Much of the conduction-band bottom lies on La, whose 4f levels r²SCAN misplaces, so the defect's levels are less sure than usual. That near the conduction-band bottom, and at so high a charge, (−2/−3) and (−3/−4) may not lie in the gap at all, given the error of the correction for the cell's size.", "With the Fermi level at the valence-band top, the formation energy is 7.24 eV at a charge of +2. By these runs that charge is never stable, and in a larger cell the defect may not keep it.", "O₂ is taken as no richer than at 1000 K and 1 bar, and all else is at 0 K. With the Fermi level less than 0.61 eV below the conduction-band bottom its energy is below zero, so it would form until it had pushed the Fermi level back.", "The size correction reaches 2.2 eV, so the energy at a charge of −4 is less sure. The charge −3 is stable by only 0.02 eV, which is within this method's error, so it may not be stable at all. An electron that might trap itself beside it wasn't sought. Only the nearest neighbours are listed, so longer bonds may be left out."], "on_the_method": {"known_error": "This sort of defect wasn't checked systematically, but donors' levels deeper than 0.1 eV were 0.4 eV from measured ones on average, and anion vacancies' 0.6 eV; formation energies were 0.5 eV off for Schottky and Frenkel pairs, nearly all in halides, and a like calculation of neutral oxygen vacancies was 0.8 eV off."}}, "run_times": {"this_property": ["Our DFT code, r²SCAN single point (8 atoms, 64 k-points): 4 s on 4 vCPUs (AMD EPYC).", "Our DFT code, HSE06 single point with band energies (8 atoms, 64 k-points, bands at 2 k-points): 66 s on 16 vCPUs (Intel Xeon).", "Our DFT code, r²SCAN single point with band energies (8 atoms, 147 k-points, bands at 4 k-points): 6 s on 4 vCPUs (AMD EPYC).", "Our DFT code, r²SCAN DFPT Γ-point phonons, permittivity and Born charges with their ground state (8 atoms, 100 k-points, further k-points of its own for the field's response): 32 s on 16 vCPUs (AMD EPYC).", "pydefect, finite-size charge corrections, 32 runs: 2 to 4 s each on 4 vCPUs, summing to 76 s.", "Its runs, timed or not, include those on the perfect crystal, and any on an element, but not those behind its hull of competing phases."]}}